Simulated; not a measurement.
{"formula": "C20H18Cr", "space_group": "P2_1/c", "property": "orbital make-up of the electronic states", "method": {"name": "r²SCAN+rVV10, with Löwdin's projections of the states", "program": "our DFT code", "known_error": "In our tests on 61 crystals, our DFT code and VASP agreed within 0.05 eV on a centre and 1 point on a share nine times in ten, but another choice of orbitals often changes a share by 10 to 60% of itself, and typically moves a centre by 0.1 eV, or by 0.3 for an early metal's d and 0.7 for a metal's p."}, "notes": ["Our DFT code projects the states on free atoms' orbitals, made orthogonal by Löwdin's method, and our own script averages over energy, so counts and shares are approximate.", "A shell's centre is the mean energy of the middle 80% of its filled states, over all its element's atoms, and its marks are the means around their 10% and 90% points. Its count includes its share of the bonds, so a formally empty shell has one too.", "Energies are from the valence-band top, and states are counted down to −12 eV, or −17 for Cr 3d and C 2p. A shell may have gaps between its marks, so its centre is a mean and needn't be a level. Weight in a distant band can pull a mark far out, and the centre too.", "The shares of the highest filled and the lowest empty state are means over any states that are degenerate with them. Those within 0.3 eV can differ, since a flatter band nearby can outweigh that state.", "The rest of the states lies in shells that aren't named, such as most elements' outer s, or in no orbital, as between the atoms. Most metals' empty p shells aren't projected on, so their neighbours' counts and shares take in part of that weight.", "The remaining notes are on the crystal's structure and ground state.", "Without a U, the gap in r²SCAN+rVV10 of a compound with moments on an open d shell can be several times too narrow.", "r²SCAN+rVV10 can choose the wrong magnetic order, or give one to a crystal that really has none."], "structure": {"cell": {"a": 8.591, "b": 7.642, "c": 11.533, "beta": 99.44}, "sites": [["Cr", "2a", 0, 0, 0], ["C", "4e", 0.0438, 0.2139, 0.4907], ["C", "4e", 0.0527, 0.6445, 0.6844], ["C", "4e", 0.095, 0.7371, 0.097], ["C", "4e", 0.1112, 0.0989, 0.8506], ["C", "4e", 0.1683, 0.5886, 0.7776], ["C", "4e", 0.1714, 0.1956, 0.9534], ["C", "4e", 0.2508, 0.675, 0.1073], ["C", "4e", 0.3202, 0.6537, 0.7859], ["C", "4e", 0.3371, 0.1944, 0.0174], ["C", "4e", 0.3612, 0.7287, 0.2022], ["H", "4e", 0.0534, 0.1329, 0.5683], ["H", "4e", 0.1386, 0.4954, 0.8413], ["H", "4e", 0.179, 0.0128, 0.8033], ["H", "4e", 0.2833, 0.5865, 0.0418], ["H", "4e", 0.3421, 0.2453, 0.1063], ["H", "4e", 0.3872, 0.0627, 0.0237], ["H", "4e", 0.4096, 0.6135, 0.8585], ["H", "4e", 0.4133, 0.2246, 0.472], ["H", "4e", 0.4809, 0.6787, 0.2126]], "relaxed_in": "r²SCAN+rVV10", "starting_structure": "a measured one from the Crystallography Open Database"}, "values": {"filled_shells": {"Cr 3d": {"electrons_per_atom": 4.7, "centre_eV": -2.33, "lower_mark_eV": -5.3, "upper_mark_eV": -0.9}, "C 2p": {"electrons_per_atom": 3.1, "centre_eV": -6.9, "lower_mark_eV": -12.5, "upper_mark_eV": -3.0}, "H 1s": {"electrons_per_atom": 0.6, "centre_eV": -7.29, "lower_mark_eV": -10.4, "upper_mark_eV": -4.9}}, "shares_within_0.3_eV_of_the_valence_band_top_percent": {"C 2p": 51, "Cr 3d": 45, "H 1s": 1, "the rest": 4}, "shares_within_0.3_eV_of_the_conduction_band_bottom_percent": {"C 2p": 50, "Cr 3d": 44, "H 1s": 2, "the rest": 3}, "shares_of_the_highest_filled_state_percent": {"C 2p": 51, "Cr 3d": 44, "H 1s": 1, "the rest": 4}, "shares_of_the_lowest_empty_state_percent": {"C 2p": 52, "Cr 3d": 41, "H 1s": 3, "the rest": 3}}, "ground_state": {"method": "r²SCAN+rVV10", "program": "our DFT code", "energy_above_hull_meV_per_atom": 157, "magnetic_order": "antiferromagnetic"}, "notes_on_the_results": {"notes": ["The remaining notes are on the crystal's structure and ground state.", "Its volume ends 5% smaller than in the measured structure from which it began. The calculation leaves out thermal and zero-point expansion."]}, "run_times": {"this_property": ["Our DFT code, r²SCAN+rVV10 single point with density of states (78 atoms, 36 k-points, 280-point k-mesh for the density of states, spin-polarised): 9.3 min on 16 vCPUs (Intel Xeon)."]}}